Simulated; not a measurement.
{"formula": "CoAlO3", "space_group": "R-3", "property": "large polarons", "method": {"name": "r²SCAN+U (U = 2.3 eV on Co), by Fröhlich's model and Feynman's solution of it, from the band masses, the Born charges and the vibrations at Γ", "program": "dft", "known_error": "In our tests on six simple semiconductors and halides, the electrons' coupling lay within 20% of the value that follows from measurements in five (listed by Devreese, arXiv:cond-mat/0004497) and was half of it in CuCl (whose measured phonon we took from memory), and holes, edges of d or f bands and compounds of Pb, Bi or Po weren't tested."}, "notes": ["Masses are in electron masses, at the polar phonons' energy from each band edge, and α is the Fröhlich coupling. The model leaves out short-range forces, which can trap a carrier whatever its α.", "Here k is in the reciprocal vectors of the cell that is given.", "The remaining notes are on the crystal's structure and ground state.", "In a compound of low-spin Fe, Co or Ni without moments, the gap in r²SCAN+U can be too wide as well as too narrow."], "caution": "Some of these results are doubtful; see the notes after them.", "structure": {"cell": {"a": 4.777, "c": 12.961}, "sites": [["Co", "6c", 0, 0, 0.1556], ["Al", "6c", 0, 0, 0.3537], ["O", "18f", 0.0008, 0.3048, 0.251]], "relaxed_in": "r²SCAN+U (U = 2.3 eV on Co)", "starting_structure": "a calculated one from the Materials Project"}, "values": {"electron_frohlich_coupling": 1.77, "electron_polaron_binding_meV": 168, "electron_polaron_mass_m_e": 3.9, "hole_frohlich_coupling": null, "hole_polaron_binding_meV": null, "hole_polaron_mass_m_e": null, "mean_longitudinal_polar_phonon_meV": 93}, "ground_state": {"method": "r²SCAN+U", "program": "dft", "energy_above_hull_meV_per_atom": 48, "magnetic_order": "none"}, "notes_on_the_results": {"notes": ["ε∞ is 5.03 and ε₀ is 9.82, and 1/ε∞ − 1/ε₀, as a mean over directions, is 0.0966. The longitudinal polar modes that screen most lie between 80 and 100 meV.", "Electrons, at a point near k = (0.44, −0.24, 1.06): the conductivity mass is 2.7, and α uses ⟨√m⟩² = 2.3. Summed over the polar modes, α is 1.77, and with a mean phonon of 93 meV the length √(ħ/2mω) is 4.2 Å. The polaron is bound by 168 meV, and its mass is 3.9. By direction and band, the masses run from about 1.4 to 4.2 or more, so one mass stands for them only roughly. So heavy a carrier, with so short a length, may really be a small polaron, which this model doesn't describe.", "Holes, at a point near k = (0.4, −0.22, 0.94): the conductivity mass is 6.3, and α uses ⟨√m⟩² = 6.1. Summed over the polar modes, α is 2.91, and with a mean phonon of 93 meV the length √(ħ/2mω) is 2.6 Å. The polaron is bound by 281 meV, and its mass is 14. With the band's anisotropy, the coupling adds to the polaron's mass, to first order, as α = 3.71 would in a round band. By direction and band, the masses run from about 2.3 to 35 or more, so one mass stands for them only roughly. The polaron's binding and mass are unsure, and α is rough, since the length is too short for a model that treats the crystal as a continuum. Many carriers would lie further from the edge than the band was followed, so the conductivity mass and the polaron's mass are rough. None of these numbers for the holes counts as a value, since in r²SCAN+U another valley at a point near k = (0.45, 0.03, 0.86), or a flat stretch of the band, lies within 0.05 eV of their edge, and the model leaves that out.", "Each band within 0.12 eV of an edge is calculated out to 0.4 Å⁻¹ from it, and interpolated smoothly between the calculated directions. The conductivity mass is from the carriers' mean squared speed in those bands, by Boltzmann's weights. Their kT is set to two fifths of the phonons' energy, so that a parabolic band's current would be carried at that energy.", "For the coupling and the range of masses, a band is taken as a parabola in each direction, which understates α and the polaron's mass where it flattens further out. Where it doesn't reach the phonons' energy, the parabola is fitted where it comes nearest to that, and is rough. In the coupling, a split-off band counts by its Boltzmann factor at 300 K, or is left out if it's over 0.04 eV away and flat in some direction. A polaron's mass is the conductivity mass times the factor that Feynman's whole solution gives for the ellipsoid that best fits its band."]}, "run_times": {"this_property": ["r²SCAN+U DFPT Γ-point phonons, permittivity and Born charges with their ground state (10 atoms, 100 k-points, further k-points of its own for the field's response): 18 s on 16 vCPUs (Intel Xeon).", "r²SCAN+U single point with band energies, 2 runs (10 atoms, 448 k-points, bands at 393 k-points): 10 to 18 s each on 16 vCPUs (Intel Xeon).", "r²SCAN+U single point with band energies, 4 runs (10 atoms, 448 k-points): from 9 s (bands at 1 k-point) to 13 s (bands at 15 k-points) on 4 vCPUs (Intel Xeon), summing to 42 s.", "Together these used 15 vCPU-minutes."]}}